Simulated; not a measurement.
{"formula": "KC3O4N3", "space_group": "C2/m", "property": "point defect", "of": {"defect": "K vacancy"}, "method": {"name": "HSE06 supercell at one k-point, with the atoms held where r²SCAN left them after a search in PBEsol, and corrected for its size", "program": "VASP 6.6.1, with our DFT code for the band gap and the permittivities, and pydefect 0.10.1 for the correction"}, "notes": ["Charges from +3 to −1 were calculated, in a supercell of 66 atoms whose images lie 9.7 Å apart. There, at one mean-value k-point, away from Γ, VASP relaxed eleven defect structures with PBEsol, and then, with r²SCAN, the best at each charge that the defect held. A relaxation stops, often at its first step in the second functional, once it is predicted to gain under 4 meV more in the first or 8 meV in the second, and that gain is counted. One that runs out of steps may have up to 50 meV left. The size correction (after Kumagai and Oba) uses a static permittivity of 4.1 to 9.9 by axis.", "The remaining notes are on the crystal's structure and ground state.", "The gap in r²SCAN is typically 20 to 30% too narrow, by our tests."], "caution": "Some of these results are doubtful; see the notes after them.", "structure": {"cell": {"a": 11.751, "b": 9.658, "c": 5.267, "beta": 112.05}, "sites": [["K", "4i", 0.1654, 0, 0.3703], ["C", "4g", 0, 0.4262, 0], ["C", "8j", 0.081, 0.3893, 0.8661], ["O", "8j", 0.0534, 0.1553, 0.8117], ["O", "8j", 0.1917, 0.2518, 0.6901], ["N", "4i", 0.3708, 0, 0.2082], ["N", "8j", 0.1105, 0.2586, 0.7871]], "relaxed_in": "r²SCAN", "starting_structure": "a measured one from the Crystallography Open Database"}, "values": {"host_band_gap_eV": 1.61, "stable_charges": [0, -1], "transition_levels": [{"charges": "0/-1", "above_valence_band_eV": null, "below_conduction_band_eV": null}]}, "ground_state": {"method": "r²SCAN", "program": "our DFT code", "energy_above_hull_meV_per_atom": 700, "magnetic_order": "none"}, "notes_on_the_results": {"notes": ["VASP then ran HSE06 on two of the defect's structures and on the perfect cell, with the atoms held. Those are the states that were stable in r²SCAN or might become so, and the hybrid hasn't tested any other charge. The valence-band top is the perfect cell's highest level, moved by r²SCAN's step from its k-point to the true top, and the gap of 1.6 eV is HSE06's by our DFT code.", "A carrier is widely spread in the hybrid. In so small a cell its exchange with itself and the size correction then make its level too deep, so that isn't settled. In our tests such acceptors came out 0.15 to 0.35 eV deeper than measured.", "As the Fermi level rises through the gap, the defect's charge goes from 0 to −1. (0/−1) isn't settled, and came out 0.26 eV above the valence-band top and 1.34 eV below the conduction-band bottom. No positive state was found to be stable in the gap.", "Counting from the valence-band top, the study from r²SCAN's energies, in the same gap, has (0/−1) not settled.", "At a charge of 0, with one unpaired electron and 44% of the atoms' spin on four C and one N, its 10 nearest O (at first 2.82 to 3.42 Å away) move about 0.05 Å outwards, and its nearest N (at first 2.85 Å away) moves by under 0.05 Å on average. At a charge of −1, its 10 nearest O (at first 2.82 to 3.42 Å away) move about 0.05 Å outwards, and its nearest N (at first 2.85 Å away) moves by under 0.05 Å on average.", "At a charge of 0 a carrier has a wide orbital, which in so small a cell gains up to 0.16 eV too much by exchange with itself, so it may be bound that much less. At a charge of 0 the structure wasn't relaxed in the hybrid, and may spread the hole too far in so polar a crystal, so its level may be deeper."], "on_the_method": {"known_error": "This sort of defect wasn't checked systematically, but donors' levels deeper than 0.1 eV were 0.3 eV from measured ones on average, and anion vacancies' 0.5 eV."}}, "run_times": {"this_property": ["Our DFT code, r²SCAN single point (22 atoms, 36 k-points): 13 s on 4 vCPUs (Intel Xeon).", "Our DFT code, HSE06 single point with band energies (22 atoms, 75 k-points, bands at 4 k-points): 3.3 min on 16 vCPUs (AMD EPYC).", "Our DFT code, r²SCAN single point with band energies (22 atoms, 75 k-points, bands at 4 k-points): 16 s on 4 vCPUs (Intel Xeon).", "Our DFT code, r²SCAN DFPT Γ-point phonons, permittivity and Born charges with their ground state (22 atoms, 90 k-points, further k-points of its own for the field's response): 1.7 min on 16 vCPUs (AMD EPYC).", "pydefect, finite-size charge corrections, 26 runs: 2 to 5 s each on 4 vCPUs, summing to 64 s.", "Its runs, timed or not, include those on the perfect crystal, and the semilocal search for the defect's structures."]}}